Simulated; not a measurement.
{"formula": "Mg2SnS4", "space_group": "Pnma", "property": "point defect", "of": {"defect": "S on Sn's site"}, "method": {"name": "HSE06 supercell at one k-point, with the atoms held where r²SCAN left them after a search in PBEsol, and corrected for its size", "program": "VASP 6.6.1, with our DFT code for the band gap and the permittivities, and pydefect 0.10.1 for the correction"}, "notes": ["Charges from +2 to −2 were calculated, in a supercell of 56 atoms whose images lie 9.8 Å apart. There, at one mean-value k-point, away from Γ, VASP relaxed 21 defect structures with PBEsol, and then, with r²SCAN, the best at each charge that the defect held. A relaxation stops, often at its first step in the second functional, once it is predicted to gain under 4 meV more in the first or 8 meV in the second, and that gain is counted. One that runs out of steps may have up to 50 meV left. The size correction (after Kumagai and Oba) uses a static permittivity of 9.5 to 10.8 by axis.", "Only the nearest neighbours are listed, so longer bonds may be left out.", "The remaining notes are on the crystal's structure and ground state.", "The gap in r²SCAN is typically 20 to 30% too narrow, by our tests."], "caution": "Some of these results are doubtful; see the notes after them.", "structure": {"cell": {"a": 13.011, "b": 7.541, "c": 6.242}, "sites": [["Mg", "4a", 0, 0, 0], ["Mg", "4c", 0.2306, 0.25, 0.4987], ["Sn", "4c", 0.41, 0.25, 0.9247], ["S", "4c", 0.0752, 0.25, 0.7511], ["S", "4c", 0.4078, 0.25, 0.3036], ["S", "8d", 0.1683, 0.5041, 0.2428]], "relaxed_in": "r²SCAN", "starting_structure": "a calculated one from the Materials Project"}, "values": {"host_band_gap_eV": 3.24, "stable_charges": [2, 0, -1, -2], "transition_levels": [{"charges": "+2/0", "above_valence_band_eV": 1.52, "below_conduction_band_eV": 1.72}, {"charges": "0/-1", "above_valence_band_eV": 2.03, "below_conduction_band_eV": 1.22}, {"charges": "-1/-2", "above_valence_band_eV": 2.3, "below_conduction_band_eV": 0.95}]}, "ground_state": {"method": "r²SCAN", "program": "our DFT code", "energy_above_hull_meV_per_atom": 10, "magnetic_order": "none"}, "notes_on_the_results": {"notes": ["VASP then ran HSE06 on five of the defect's structures and on the perfect cell, with the atoms held. Those are the states that were stable in r²SCAN or might become so, and the hybrid hasn't tested any other charge. The valence-band top is the perfect cell's highest level, moved by r²SCAN's step from its k-point to the true top, and the gap of 3.2 eV is HSE06's by our DFT code. These values leave out spin–orbit coupling, which hardly changes the ground state's gap.", "As the Fermi level rises through the gap, the defect's charge goes from +2 to 0, then −1, then −2. (+2/0) lies 1.52 eV above the valence-band top and 1.72 eV below the conduction-band bottom. It takes more than one electron at once (negative U), and there the charge +1 lies 0.18 eV higher. (0/−1) lies 2.03 eV above the valence-band top and 1.22 eV below the conduction-band bottom. (−1/−2) lies 2.30 eV above the valence-band top and 0.95 eV below the conduction-band bottom.", "Counting from the valence-band top, the study from r²SCAN's energies, in the same gap, has (+2/0) at 1.41 eV; (0/−1) at 1.96 eV; (−1/−2) at 2.35 eV.", "At a charge of +2, it has 3 S at 2.05 Å, where Sn had 4 S at 2.37 to 2.41 Å (of which 1 S is now 3.22 Å away), and lies 1.0 Å off the site, and one S atom has moved 2.0 Å towards the defect's site, and two S have formed a bond of 2.04 Å. At a charge of 0, it has 3 S at 2.09 to 2.27 Å, where Sn had 4 S at 2.37 to 2.41 Å (of which 1 S is now 2.75 Å away), and lies 0.3 Å off the site. At a charge of −1, with one unpaired electron and 71% of the atoms' spin on two S, it has 3 S at 2.07 to 2.55 Å, where Sn had 4 S at 2.37 to 2.41 Å (of which 1 S is now 3.59 Å away), and lies 1.2 Å off the site. At a charge of −2, it has 2 S at 2.13 to 2.19 Å, where Sn had 4 S at 2.37 to 2.41 Å (of which 2 S are now 2.69 to 3.48 Å away), and lies 0.9 Å off the site.", "HSE06 often makes so wide a gap too narrow, by a few tenths of an eV or, in the widest, by over 2 eV, so levels may lie further from one edge or both than is given, and one just inside the true gap may be missed."], "on_the_method": {"known_error": "This sort of defect wasn't checked systematically, but donors' levels deeper than 0.1 eV were 0.3 eV from measured ones on average, and anion vacancies' 0.5 eV."}}, "run_times": {"this_property": ["Our DFT code, r²SCAN single point (28 atoms, 18 k-points): 11 s on 4 vCPUs (AMD EPYC).", "Our DFT code, HSE06 single point (28 atoms, 18 k-points): 98 s on 32 vCPUs (Intel Xeon).", "Our DFT code, r²SCAN single point with band energies (28 atoms, 32 k-points, bands at 4 k-points): 16 s on 4 vCPUs (AMD EPYC).", "Our DFT code, r²SCAN DFPT Γ-point phonons, permittivity and Born charges with their ground state (28 atoms, 24 k-points, further k-points of its own for the field's response): 2.8 min on 16 vCPUs (AMD EPYC).", "pydefect, finite-size charge corrections, 23 runs: 2 to 3 s each on 4 vCPUs, summing to 48 s.", "Its runs, timed or not, include those on the perfect crystal, and the semilocal search for the defect's structures."]}}